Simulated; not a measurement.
{"formula": "K3AsS4", "space_group": "Pnma", "property": "effective masses", "method": {"name": "r²SCAN+rVV10 without spin–orbit coupling or phonons, as the bare bands' conductivity masses, averaged over each edge's carriers at 300 K", "program": "The DFT code and BoltzTraP2 26.3.1", "known_error": "In our tests against HSE06 with spin–orbit coupling, r²SCAN's mean masses were 8% off for the electrons of 12 semiconductors and 13% off for the holes of nine, which were mostly too light."}, "notes": ["A carrier's mass is the harmonic mean over directions.", "The distance to the next band is the least at one k-point, among the states within 0.1 eV of the edge.", "A density-of-states mass gives the effective density of states at 300 K, and can lie under the conductivity mass where a band isn't parabolic.", "The remaining notes are on the crystal's structure and ground state.", "The gap in r²SCAN+rVV10 is typically 20 to 30% too narrow, by our tests."], "structure": {"cell": {"a": 9.045, "b": 10.523, "c": 9.244}, "sites": [["K", "4c", 0.1406, 0.25, 0.0842], ["K", "8d", 0.0554, 0.5435, 0.299], ["As", "4c", 0.2198, 0.25, 0.5209], ["S", "4c", 0.0043, 0.25, 0.4142], ["S", "4c", 0.1896, 0.25, 0.7536], ["S", "8d", 0.161, 0.5793, 0.9617]], "relaxed_in": "r²SCAN+rVV10", "starting_structure": "a calculated one from the Materials Project"}, "values": {"electron_mass_mₑ": 1.2, "electron_masses_by_direction_mₑ": {"along b": 0.6, "along a": 2.0, "along c": 2.5}, "electron_density_of_states_mass_mₑ": 1.1, "effective_density_of_conduction_states_at_300_K_per_cm3": 3e+19, "conduction_bottom_at": "Γ", "distance_to_the_next_conduction_band_eV": 0.11, "hole_mass_mₑ": 2.6, "hole_masses_by_direction_mₑ": {"along b": 1.7, "along c": 3.2, "along a": 3.7}, "hole_density_of_states_mass_mₑ": 2.3, "effective_density_of_valence_states_at_300_K_per_cm3": 8.8e+19, "valence_top_at": "Γ", "distance_to_the_next_valence_band_eV": 0.02}, "ground_state": {"method": "r²SCAN+rVV10", "program": "dft", "energy_above_hull_meV_per_atom": 0, "magnetic_order": "none"}, "notes_on_the_results": {"notes": ["The remaining notes are on the crystal's structure and ground state.", "The crystal's relaxation began in space group Pna2_1 with 32 atoms in the primitive cell, and ended within 0.03 Å of the higher symmetry of space group Pnma.", "An estimate puts this formula's other structure higher. It rests on a stored DFT result in the DFT code's r²SCAN, shifted by a fit to the scale of the DFT code's r²SCAN+rVV10. Only the shift depends on a structure that a learned potential relaxed."]}, "run_times": {"this_property": ["r²SCAN+rVV10 single point with band energies, 5 runs (32 atoms, 3×3×3 k-mesh): from 24 s (bands at 20 k-points) to 1.7 min (bands at 320 k-points) on 16 vCPUs (AMD EPYC), summing to 5.4 min.", "BoltzTraP2, band interpolation and Boltzmann transport (32 atoms, 16 bands, 312 irreducible k-points): 4 s on 4 vCPUs (AMD EPYC).", "Together these used 87 vCPU-minutes."]}}